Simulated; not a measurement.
{"formula": "LaAuGa4", "space_group": "P2_1/m", "property": "electric field gradients and quadrupole couplings", "method": {"name": "r²SCAN", "program": "dft", "known_error": "In our tests on 74 crystals, 83 quadrupole couplings of various elements lay typically 10% from the measured ones, and within 25% four times in five, though small ones can be far off."}, "notes": ["Spin–orbit coupling is left out, which can move the gradients at and beside Au. In our tests it moved some heavy elements' by next to nothing, and Bi's in Bi₂Se₃ by over half."], "caution": "Some of these results are doubtful; see the notes after them.", "structure": {"cell": {"a": 4.375, "b": 6.814, "c": 8.4, "beta": 105.21}, "sites": [["La", "2e", 0.3854, 0.25, 0.7702], ["Au", "2e", 0.7205, 0.25, 0.4428], ["Ga", "2a", 0, 0, 0], ["Ga", "2e", 0.5621, 0.25, 0.131], ["Ga", "4f", 0.1755, 0.0504, 0.3525]], "relaxed_in": "r²SCAN", "starting_structure": "a calculated one from the Alexandria database"}, "values": {"sites": null}, "ground_state": {"method": "r²SCAN", "program": "dft", "energy_above_hull_meV_per_atom": 109, "magnetic_order": "none"}, "notes_on_the_results": {"notes": ["The gradients are for atoms at rest. Vzz is the tensor's principal value of largest size, in 10²¹ V/m², and η its asymmetry. C_Q is the size of eQVzz/h, for ¹⁹⁷Au, which has spin 3/2 and Q = +547 mb (Stone, IAEA, INDC(NDS)-0833, 2021). A site's number counts its element's sites in the structure's order. None is given as a value, since a gradient at Au didn't settle.", "The gradient at Au didn't settle, since its Vzz of about −1.33 changes by 0.34 on a coarser mesh of k-points.", "Vzz at other sites: La +4.41, Ga1 +4.91, Ga2 −6.35, Ga3 +4.09 (with η = 0.87, so of unsure sign).", "At another element's site that isn't called unsure, a coarser mesh of k-points may change the gradient by up to a quarter, or by 0.04 × 10²¹ V/m² where it is small.", "The remaining notes are on the crystal's structure and ground state.", "The crystal's structure is within 0.1 Å of space group Cmcm."]}, "run_times": {"this_property": ["r²SCAN single point with electric field gradients, 2 runs (12 atoms, 800 eV cutoff): 1.9 min (396 k-points) and 2.9 min (750 k-points) on 16 vCPUs (Intel Xeon)."]}}